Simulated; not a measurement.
{"formula": "CsErZnTe3", "space_group": "Cmcm", "property": "relaxed structure and ground state", "method": {"name": "rVV10", "program": "VASP 6.6.1", "in_general": "The crystal is relaxed with density functional theory in VASP, a plane-wave PAW code, using rVV10, a nonlocal van der Waals functional, with spin. DFT starts from a learned potential's guess (PET-MAD or PET-OMat) where that lies near the starting structure, and from the starting structure too where the guess goes far. A few collinear magnetic orders are tried wherever a moment survives, and the relaxation keeps the starting symmetry unless such an order lowers it. All this is at 0 K, for perfectly ordered crystals, without zero-point energy, spin–orbit coupling or a Hubbard U. VASP gives the energies, forces and stresses, and our own optimiser moves the atoms and the cell, with the stress corrected for the finite cutoff.", "caveats": ["Holding 4f in the core can leave false steps in formation energy against La and Lu, which keep it in the valence. We haven't measured them in rVV10. A frozen 4f shell overstates the lanthanides' contraction. In our r²SCAN tests against measured cells, insulators' volumes were typically 2% too large with Pr or Nd and 1 to 2% too small with Dy to Tm, against 0.5% too large with Y, La or Lu.", "Spin–orbit coupling, which is left out, may narrow this gap. In our tests on 257 tellurides, pooled over methods from PBE and r²SCAN to hybrids and G₀W₀, it took 0.2 eV off the gap in the median, and up to 0.6.", "Our PAW files hold the 4f electrons of Er in the core, as those of a trivalent ion, so its 4f moments and levels are left out unless a method treats that shell by name."]}, "notes": ["Er is calculated as trivalent, with its 4f electrons held in the core, so their moment and levels are left out.", "Holding 4f in the core can leave false steps in formation energy against La and Lu, which keep it in the valence. We haven't measured them in rVV10. A frozen 4f shell overstates the lanthanides' contraction. In our r²SCAN tests against measured cells, insulators' volumes were typically 2% too large with Pr or Nd and 1 to 2% too small with Dy to Tm, against 0.5% too large with Y, La or Lu."], "values": {"volume_Å3_per_atom": 36.09, "density_g_per_cm3": 5.74, "formation_energy_eV_per_atom": -1.073, "band_gap_eV": 1.25, "least_direct_gap_eV": 1.25, "magnetic_order_without_4f_moments": "none"}, "structure": {"cell": {"a": 4.429, "b": 16.709, "c": 11.703}, "sites": [["Cs", "4c", 0, 0.2549, 0.25], ["Er", "4a", 0, 0, 0], ["Zn", "4c", 0, 0.5421, 0.25], ["Te", "4c", 0, 0.9406, 0.25], ["Te", "8f", 0, 0.3753, 0.5537]], "relaxed_in": "rVV10", "starting_structure": "a measured one from the Crystallography Open Database", "before_relaxation": {"space_group": "Cmcm", "cell": {"a": 4.36, "b": 16.706, "c": 11.534}, "sites": [["Cs", "4c", 0, 0.2552, 0.25], ["Er", "4a", 0, 0, 0], ["Zn", "4c", 0, 0.5398, 0.25], ["Te", "4c", 0, 0.9412, 0.25], ["Te", "8f", 0, 0.3779, 0.5552]]}}, "measured": ["Measured at 153 K: a = 4.360 Å, b = 16.706 Å and c = 11.534 Å (Yao et al., Inorganic Chemistry, 2004; COD 4312036). The relaxed volume is 3.1% larger. In the measured cell, the relaxed fractional coordinates put every atom within 0.05 Å of its measured place."], "notes_on_the_results": {"notes": ["Relaxed CsErZnTe₃: space group Cmcm, 12 atoms in the primitive cell, 36.09 Å³ per atom, 5.74 g/cm³", "Neighbours: Cs has 8 Te (2 at 3.81, 4 at 3.86 and 2 at 4.08 Å). Er has 6 Te (2 at 3.09 and 4 at 3.11 Å) [ErTe₆ octahedron]. Zn has 4 Te (2 at 2.68 and 2 at 2.79 Å) [ZnTe₄ tetrahedron, angles 105 to 118°]. Te1 has 2 Zn at 2.79 Å (105° apart), 2 Er at 3.09 Å and 2 Cs at 3.81 Å. Te2 has 1 Zn at 2.68 Å, 2 Er at 3.11 Å and 3 Cs (2 at 3.86 and 1 at 4.08 Å). The shortest Er–Zn distance is 3.74 Å.", "Formation energy: −1.073 eV per atom, from bcc Cs (space group Im-3m), hcp Er (space group P6_3/mmc), hcp Zn (space group P6_3/mmc) and trigonal Te (space group P3_121).", "Magnetism: no moments survive from a start with parallel spins. Er's 4f moment is left out, since its 4f electrons are held in the core.", "Band gap (rVV10): 1.25 eV, direct, at Γ. Spin–orbit coupling, which is left out, may narrow this gap. In our tests on 257 tellurides, pooled over methods from PBE and r²SCAN to hybrids and G₀W₀, it took 0.2 eV off the gap in the median, and up to 0.6."]}, "run_times": {"this_calculation": ["VASP, rVV10 single point (12 atoms, 12 k-points, spin-polarised, light settings): 46 s on 16 vCPUs (AMD EPYC).", "The learned potential PET-OMat, finite-difference Hessian to precondition DFT's relaxation, 2 runs (12 atoms): 12 to 16 s each on 4 vCPUs (Intel Xeon).", "VASP, rVV10 relaxation, 2 runs (12 atoms): 3.5 min (12 k-points, 5 steps) and 4.9 min (81 k-points, 3 steps) on 16 vCPUs.", "VASP, rVV10 single point with band energies (12 atoms, 24 k-points, bands at 52 k-points): 2.3 min on 16 vCPUs (Intel Xeon).", "Together these used 3.1 vCPU-hours."]}}